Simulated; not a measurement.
{"formula": "FrBiF6", "space_group": "R-3", "property": "relaxed structure and formation energy", "method": {"name": "r²SCAN", "program": "dft", "known_error": "On oxides and halides in our tests, it missed measured formation enthalpies by 0.07 eV per atom and volumes by 1% on average."}, "notes": ["The values with spin–orbit coupling rest on a further run, with no atom moved. All the others leave it out. In our tests on four compounds of Pb, formation energies lay 0.12 eV per atom below measured enthalpies on average without the coupling, and 0.03 below with it.", "The hull is built from a list of measured and predicted phases of these elements, in the same method. Most of those were relaxed by a learned potential and then loosely by DFT, which in a few left the potential's cell as it was.", "The formation energy is relative to bcc Fr (a calculated form, as the solid has never been made), rhombohedral Bi and F₂ molecules.", "Nearly all the compounds of Fr from which the hull is built are copies of like elements' compounds, so a missing competing phase is likelier than usual.", "Francium has no stable isotope, so this crystal is radioactive.", "The gap of a halide in r²SCAN is typically 25 to 35% too narrow, by our tests.", "With spin–orbit coupling a gap in r²SCAN is usually too narrow, so it needn't be nearer the real one than the gap without."], "structure": {"cell": {"a": 8.078, "c": 8.345}, "sites": [["Fr", "3a", 0, 0, 0], ["Bi", "3b", 0, 0, 0.5], ["F", "18f", 0.0473, 0.2198, 0.642]], "relaxed_in": "r²SCAN", "before_relaxation": {"source": "a guess, made by putting other elements into another crystal's structure, with its cell estimated from like compounds, by learned potentials and a fit to DFT's volumes", "space_group": "R-3", "cell": {"a": 8.173, "c": 8.35}, "sites": [["Fr", "3a", 0, 0, 0], ["Bi", "3b", 0, 0, 0.5], ["F", "18f", 0.064, 0.2243, 0.6446]]}}, "values": {"formation_energy_eV_per_atom": -2.393, "energy_above_hull_meV_per_atom": 0, "band_gap_eV": 3.91, "gap_is_direct": false, "least_direct_gap_eV": 4.09, "density_g_per_cm3": 5.77, "volume_Å3_per_atom": 19.65, "magnetic_order": "none", "formation_energy_with_spin_orbit_eV_per_atom": -2.327, "band_gap_with_spin_orbit_eV": 3.59, "least_direct_gap_with_spin_orbit_eV": 3.67, "dimensions_of_bonding": 3, "is_polar": false, "nearest_neighbours_Å": {"Bi–F": 2.01, "Fr–F": 3.17}, "neighbours": {"Fr": "12 F (6 at 3.17 and 6 at 3.40 Å) [distorted FrF₁₂ cuboctahedron]", "Bi": "6 F at 2.01 Å [BiF₆ octahedron]", "F": "1 Bi at 2.01 Å and 2 Fr at 3.17 and 3.40 Å"}, "lowest_mixture_of_other_formulas": [{"formula": "BiF5", "space_group": "I4/m", "share_of_atoms": 0.5, "formation_energy_eV_per_atom": -1.941, "structure_is_from": "the Materials Project"}, {"formula": "Fr3BiF8", "space_group": "P6_3mc", "share_of_atoms": 0.5, "formation_energy_eV_per_atom": -2.583, "structure_is_by_analogy": true}], "energy_above_that_mixture_meV_per_atom": -131}, "notes_on_the_results": {"notes": ["DFT reaches this structure both by itself and after a learned potential has taken the relaxation's first steps. No distortion of lower symmetry was looked for, except any that an order of spins or orbitals brings, so the crystal may be unstable against one.", "Another structure of this formula, one built by analogy with a form of KBiF₆, in space group P4_2/mcm, lies 20 meV per atom above the crystal.", "The relaxed crystal is itself among the listed phases, one built by analogy with a form of CsBiF₆.", "No moments survive from a start with parallel spins.", "The band gap is indirect, from the zone-boundary point k = (0.5, 0, 0.5) to Γ. The least direct gap lies at a point near k = (0.07, 0.02, 0). Here k is in the reciprocal axes of the conventional cell."]}, "run_times": {"relaxation_and_ground_state": ["The learned potential PET-MAD, first guess at the structure, which DFT may not use (8 atoms): 18 s on 4 vCPUs (AMD EPYC).", "r²SCAN single point, 4 runs (8 atoms): from 3 s (54 k-points) to 22 s (81 k-points, spin-polarised) on 4 vCPUs, summing to 51 s.", "r²SCAN relaxation, 3 runs (8 atoms): from 9 s (54 k-points, 3 steps) to 21 s (81 k-points, 7 steps) on 4 vCPUs (AMD EPYC), summing to 48 s.", "r²SCAN single point with band energies, 3 runs (8 atoms, 81 k-points): from 3 s (bands at 15 k-points) to 19 s (bands at 80 k-points) on 4 vCPUs, summing to 27 s.", "r²SCAN+SOC single point with band energies (8 atoms, 54 k-points, bands at 11 k-points): 17 s on 4 vCPUs (AMD EPYC).", "r²SCAN+SOC single point with band energies (8 atoms, 54 k-points, with a search for the band edges over many further k-points): 42 s on 16 vCPUs (AMD EPYC).", "Together these used 22 vCPU-minutes."]}}